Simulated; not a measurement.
{"formula": "BeVF4", "space_group": "Cmcm", "property": "altermagnetism and spin splitting", "method": {"name": "r²SCAN+U (U = 1 eV on V)", "program": "dft", "known_error": "Its classing of a given order agreed with a second analysis for all 137 antiferromagnets in our tests, so it is as sure as the calculated order and structure."}, "notes": ["The remaining notes are on the crystal's structure and ground state.", "In our tests on five chlorides and bromides, the gap in r²SCAN with a U was up to 1.5 eV too narrow. We have tested no fluoride, whose gap may be several eV too narrow.", "r²SCAN+U can choose the wrong magnetic order, or give one to a crystal that really has none."], "caution": "Some of these results are doubtful; see the notes after them.", "structure": {"cell": {"a": 5.348, "b": 7.901, "c": 6.491}, "sites": [["Be", "4c", 0, 0.3586, 0.25], ["V", "4a", 0, 0, 0], ["F", "8f", 0, 0.2554, 0.0534], ["F", "8g", 0.2443, 0.4737, 0.25]], "relaxed_in": "r²SCAN+U (U = 1 eV on V)", "starting_structure": "a calculated one from the Alexandria database"}, "values": {"is_altermagnet": false, "largest_spin_moment_within_a_sphere_μB": 2.26, "best_other_order_less_best_altermagnet_meV_per_magnetic_atom": -0.5}, "ground_state": {"method": "r²SCAN+U", "program": "dft", "energy_above_hull_meV_per_atom": 33, "magnetic_order": "antiferromagnetic"}, "notes_on_the_results": {"notes": ["In the calculated order, spins are opposed in all of the V–V pairs at 3.25 Å. The real crystal's pattern can be another.", "It isn't an altermagnet, since a translation takes one spin's atoms to the other's, which makes the two spins' bands the same at every k-point. Of the orders that were searched, the best altermagnet lies within 0.5 meV per V of it, which is too close to rank. That compares the best order of each sort on the structure and k-points of the search's rougher runs, and so leaves out what each gains by relaxing."]}}